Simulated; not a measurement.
{"formula": "La2CuCoO6", "space_group": "P2_1/c", "property": "effective masses", "method": {"name": "r²SCAN+U without spin–orbit coupling or phonons, as the bare bands' conductivity masses, averaged over each edge's carriers at 300 K", "program": "The DFT code and BoltzTraP2 26.3.1", "known_error": "We have no test on magnets, whose masses depend strongly on the functional and the U."}, "notes": ["A carrier's mass is the harmonic mean over directions.", "The distance to the next band is the least at one k-point, among the states within 0.1 eV of the edge.", "A density-of-states mass is that of one band with both spins which would hold as many carriers.", "The moments are held in their order, which a real crystal may have lost at 300 K. Another order, even of nearly the same energy, can halve or double a heavy mass.", "These masses can depend strongly on the U, and with the same U two codes differed by a quarter in one of our tests. Real carriers in such a crystal may hop as small polarons, which are left out.", "Coordinates of k are in the reciprocal axes of the conventional cell.", "The remaining notes are on the crystal's structure and ground state.", "r²SCAN binds monovalent Cu in oxides too weakly against divalent Cu and the metal, by about 0.1 eV for each Cu atom in our test against measurement. So it makes Cu₂O unstable against CuO and Cu, though the real one is stable.", "r²SCAN+U can choose the wrong magnetic order, or give one to a crystal that really has none."], "caution": "Some of these results are doubtful; see the notes after them.", "values": {"electron_mass_mₑ": 1.4, "electron_masses_by_direction_mₑ": {"along b": 1.2, "at 13° from the normal to the bc plane": 1.5, "at 13° from c": 1.7}, "electron_density_of_states_mass_mₑ": 2.3, "effective_density_of_conduction_states_at_300_K_per_cm3": 8.5e+19, "conduction_bottom_at": "Γ", "distance_to_the_next_conduction_band_of_its_spin_eV": 0.0, "distance_to_the_conduction_bottom_of_the_other_spin_eV": 0.35, "hole_mass_mₑ": 0.63, "hole_masses_by_direction_mₑ": {"along a": 0.42, "along b": 0.44, "normal to the ab plane": 8.0}, "hole_density_of_states_mass_mₑ": 1.1, "effective_density_of_valence_states_at_300_K_per_cm3": 2.8e+19, "valence_top_at": "zone-boundary point k = (0.5, 0, 0)", "distance_to_the_next_valence_band_of_its_spin_eV": 0.0, "distance_to_the_valence_top_of_the_other_spin_eV": 0.16}, "structure": {"cell": {"a": 5.526, "b": 5.42, "c": 9.544, "beta": 125.2}, "sites": [["La", "4e", 0.2535, 0.0196, 0.7501], ["Cu", "2a", 0, 0, 0], ["Co", "2d", 0.5, 0, 0.5], ["O", "4e", 0.1819, 0.0042, 0.249], ["O", "4e", 0.2653, 0.7253, 0.0347], ["O", "4e", 0.308, 0.2308, 0.0365]], "relaxed_in": "r²SCAN+U (U = 2.3 eV on Co)", "starting_structure": "a calculated one from the Alexandria database"}, "ground_state": {"method": "r²SCAN+U", "program": "dft", "energy_above_hull_meV_per_atom": 2, "magnetic_order": "ferrimagnetic"}, "notes_on_the_results": {"notes": ["The gap of these bands, 0.63 eV, is well under HSE06's, 1.57, but HSE06 can overstate the gaps of such compounds, so either may be the nearer.", "The remaining notes are on the crystal's structure and ground state.", "The crystal has moments on Cu, which has no U, and in our tests on such compounds the gap in r²SCAN+U was typically a third of HSE06's."]}, "run_times": {"this_property": ["r²SCAN+U single point with band energies, 7 runs (20 atoms, 180 k-points, spin-polarised): from 27 s (bands at 1 k-point) to 98 s (bands at 297 k-points) on 16 vCPUs (AMD EPYC), summing to 7.2 min.", "BoltzTraP2, band interpolation and Boltzmann transport (20 atoms, 13 bands, 734 irreducible k-points): 25 s on 4 vCPUs (AMD EPYC).", "Together these used 2.0 vCPU-hours."]}}